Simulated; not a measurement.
{"formula": "HfTaN3", "space_group": "Pnma", "property": "orbital make-up of the electronic states", "method": {"name": "r²SCAN, with Löwdin's projections of the states", "program": "our DFT code", "known_error": "In our tests on 61 crystals, our DFT code and VASP agreed within 0.05 eV on a centre and 1 point on a share nine times in ten, but another choice of orbitals often changes a share by 10 to 60% of itself, and typically moves a centre by 0.1 eV, or by 0.3 for an early metal's d and 0.7 for a metal's p."}, "notes": ["Our DFT code projects the states on free atoms' orbitals, made orthogonal by Löwdin's method, and our own script averages over energy, so counts and shares are approximate.", "A shell's centre is the mean energy of the middle 80% of its filled states, over all its element's atoms, and its marks are the means around their 10% and 90% points. Its count includes its share of the bonds, so a formally empty shell has one too.", "What a shell has below the lowest energy that is counted, as in the 2s bands of N, O and F, is left out, so its count can be short.", "Energies are from the valence-band top, and states are counted down to −12 eV. A shell may have gaps between its marks, so its centre is a mean and needn't be a level. Weight in a distant band can pull a mark far out, and the centre too.", "The shares of the highest filled and the lowest empty state are means over any states that are degenerate with them. Those within 0.3 eV can differ, since a flatter band nearby can outweigh that state.", "The rest of the states lies in shells that aren't named, such as most elements' outer s, or in no orbital, as between the atoms. Most metals' empty p shells aren't projected on, so their neighbours' counts and shares take in part of that weight.", "These states are calculated without spin–orbit coupling, which would split Hf 5d and Ta 5d."], "caution": "The crystal's structure or ground state is in some doubt; see the notes after the results.", "structure": {"cell": {"a": 5.712, "b": 3.074, "c": 12.029}, "sites": [["Hf", "4c", 0.1575, 0.25, 0.2033], ["Ta", "4c", 0.2548, 0.25, 0.9507], ["N", "4c", 0.0304, 0.25, 0.3986], ["N", "4c", 0.1432, 0.25, 0.7844], ["N", "4c", 0.3713, 0.25, 0.5629]], "relaxed_in": "r²SCAN", "starting_structure": "a calculated one from the Alexandria database"}, "values": {"filled_shells": {"Hf 5d": {"electrons_per_atom": 2.0, "centre_eV": -4.16, "lower_mark_eV": -6.3, "upper_mark_eV": -1.9}, "Ta 5d": {"electrons_per_atom": 2.6, "centre_eV": -4.4, "lower_mark_eV": -6.5, "upper_mark_eV": -2.0}, "N 2p": {"electrons_per_atom": 4.1, "centre_eV": -3.58, "lower_mark_eV": -6.1, "upper_mark_eV": -1.3}}, "shares_within_0.3_eV_of_the_valence_band_top_percent": {"N 2p": 89, "Ta 5d": 5, "Hf 5d": 2, "the rest": 3}, "shares_within_0.3_eV_of_the_conduction_band_bottom_percent": {"N 2p": 41, "Hf 5d": 32, "Ta 5d": 21, "the rest": 6}, "shares_of_the_highest_filled_state_percent": {"N 2p": 95, "Ta 5d": 2, "the rest": 3}, "shares_of_the_lowest_empty_state_percent": {"N 2p": 52, "Hf 5d": 28, "Ta 5d": 14, "the rest": 6}}, "ground_state": {"method": "r²SCAN", "program": "our DFT code", "energy_above_hull_meV_per_atom": 68, "magnetic_order": "none"}, "notes_on_the_results": {"notes": ["The remaining notes are on the crystal's structure and ground state.", "In r²SCAN, a gap as narrow as this crystal's is often half the real one, or less."]}, "run_times": {"this_property": ["Our DFT code, r²SCAN single point with density of states (20 atoms, 150 k-points, 900-point k-mesh for the density of states): 36 s on 16 vCPUs (AMD EPYC)."]}}